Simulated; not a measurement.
{"formula": "Li2TlAsS4", "space_group": "I-42m", "property": "effective masses", "method": {"name": "r²SCAN without spin–orbit coupling or phonons, as the bare bands' conductivity masses, averaged over each edge's carriers at 300 K", "program": "The DFT code and BoltzTraP2 26.3.1", "known_error": "In our tests against HSE06 with spin–orbit coupling, r²SCAN's mean masses were 8% off for the electrons of 12 semiconductors and 13% off for the holes of nine, which were mostly too light."}, "notes": ["A carrier's mass is the harmonic mean over directions.", "The distance to the next band is the least at one k-point, among the states within 0.1 eV of the edge.", "Spin–orbit coupling on its heavy atoms can change the masses markedly.", "Coordinates of k are in the reciprocal axes of the conventional cell.", "The remaining notes are on the crystal's structure and ground state.", "The gap in r²SCAN is typically 20 to 30% too narrow, by our tests."], "structure": {"cell": {"a": 6.634, "c": 8.245}, "sites": [["Li", "4d", 0, 0.5, 0.25], ["Tl", "2a", 0, 0, 0], ["As", "2b", 0, 0, 0.5], ["S", "8i", 0.1909, 0.1909, 0.3499]], "relaxed_in": "r²SCAN", "starting_structure": "a calculated one from the Alexandria database"}, "values": {"electron_mass_mₑ": 1.0, "electron_masses_by_direction_mₑ": {"in the ab plane": 1.0, "along c": 1.1}, "electron_density_of_states_mass_mₑ": 1.0, "effective_density_of_conduction_states_at_300_K_per_cm3": 2.6e+19, "conduction_bottom_at": "zone-boundary point k = (0, 0, 1)", "distance_to_the_next_conduction_band_eV": 1.5, "hole_mass_mₑ": 0.71, "hole_masses_by_direction_mₑ": {"in the ab plane": 0.54, "along c": 1.9}, "hole_density_of_states_mass_mₑ": 3.9, "effective_density_of_valence_states_at_300_K_per_cm3": 2e+20, "valence_top_at": "near k = (0.71, 0, 0.05)", "distance_to_the_next_valence_band_eV": 0.69}, "ground_state": {"method": "r²SCAN", "program": "dft", "energy_above_hull_meV_per_atom": 5, "magnetic_order": "none"}, "run_times": {"this_property": ["r²SCAN single point with band energies, 2 runs (8 atoms, 75 k-points): 7 s (bands at 1 k-point) and 14 s (bands at 40 k-points) on 4 vCPUs (Intel Xeon).", "r²SCAN single point with band energies, 5 runs (8 atoms, 75 k-points): from 8 s to 14 s (both of those: bands at 320 k-points) on 16 vCPUs (Intel Xeon), summing to 52 s.", "BoltzTraP2, band interpolation and Boltzmann transport (8 atoms, 2 bands, 628 irreducible k-points): 22 s on 4 vCPUs (AMD EPYC).", "Together these used 17 vCPU-minutes."]}}